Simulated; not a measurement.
{"formula": "Nb3Ga", "space_group": "Pm-3n", "property": "surface energy and work function", "of": {"face": "(1 0 0)", "terminations": ["half a plane of Nb, with Nb2Ga at 1.29 Å beneath it as cut", "half a plane of Nb, with Nb2Ga at 1.29 Å beneath it as cut"]}, "method": {"name": "r²SCAN on a slab", "program": "dft", "known_error": "In our r²SCAN tests, work functions were 0.2 eV too low on average and up to 0.7 (37 faces of 16 crystals), and five elements' mean surface energies within 21% of measurement; compounds' are untested."}, "notes": ["The surface stress is rough: in our test on one face of a metal, it went from 0.8 to 1.9 N/m with the mesh and the thickness.", "The cut leaves half of one plane on each side, and a face that ends in a whole plane can have very different values.", "The cut breaks 33.8 Nb–Nb (2.58 to 3.16 Å) and 22.5 Nb–Ga (2.89 Å) bonds per nm², for the two new faces together.", "The slab's two sides end in the same planes, but their atoms may lie differently, so its energy and stress are their means, and any pair of numbers has one for each.", "The slab is bare and stoichiometric. A learned potential (PET-OMat) chose its cut and starting positions, from which r²SCAN relaxed it, with its middle held. A reconstruction may have been missed, and no other thickness was tried."], "structure": {"cell": {"a": 5.164}, "sites": [["Nb", "6c", 0.25, 0, 0.5], ["Ga", "2a", 0, 0, 0]], "relaxed_in": "r²SCAN", "starting_structure": "a measured one from the Crystallography Open Database", "slab": {"atoms": 48, "thickness_A": 15.5, "surface_cell": {"a": 5.16, "b": 10.33, "gamma": 90.0}}}, "values": {"mean_surface_energy_J_per_m2": 2.16, "work_function_eV": [3.87, 3.88], "mean_tensile_surface_stress_averaged_over_directions_N_per_m": 2.6, "outer_atoms_move_out_from_slab_middle_A": [{"Nb": -0.11}, {"Nb": -0.14}]}, "ground_state": {"method": "r²SCAN", "program": "dft", "energy_above_hull_meV_per_atom": 45, "magnetic_order": "none"}, "notes_on_the_results": {"notes": ["Another cut of this face gives 2.16 J/m², as the mean of its two sides.", "Another cut of this face gives 2.16 J/m²."]}, "run_times": {"this_property": ["The learned potential PET-OMat, first guess at the structure, which DFT may not use (8 atoms): 10 s on 4 vCPUs (AMD EPYC).", "The learned potential PET-OMat, screening and relaxations of candidate slabs, 3 runs (at most 112 atoms): from 51 s (1 face) to 98 s (8 faces) on 16 vCPUs, summing to 3.5 min.", "r²SCAN relaxation in a fixed cell, 7 runs (cell with vacuum): from 28 s (24 atoms, 35 k-points, 6 steps) to 2.2 min (48 atoms, 21 k-points, 6 steps) on 16 vCPUs (AMD EPYC), summing to 7.0 min.", "r²SCAN single point, 10 runs: from 16 s (16 atoms, 832 k-points) to 2.2 min (48 atoms, 44 k-points, cell with vacuum) on 16 vCPUs (AMD EPYC), summing to 9.3 min.", "r²SCAN single point, 3 runs (8 atoms): from 14 s (1,573 k-points) to 66 s (1,736 k-points) on 4 vCPUs (AMD EPYC), summing to 2.2 min.", "Together these used 5.4 vCPU-hours.", "These runs were for 7 cuts of its faces together."]}}